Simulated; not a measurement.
{"material": "amorphous SiO₂/largely crystalline HfO₂ with an oxide layer of 75% Ti and 25% Yb", "family": "dipole layers between amorphous silica and largely crystalline hafnia", "design": {"dopant": "Ti", "codopant": "Yb", "share": 25}, "added_cations_1e14_per_cm2": {"Ti": 5.44, "Yb": 1.81}, "method": "Learned potentials made this structure. NEP89 quenched the two films, and PET-MAD relaxed them, and then, with every mass set to 25 u, melted the middle of the stack at 5000 K, held it at 3200 K for 4.5 ps, cooled it to 1400 K in 9 ps and then to 100 K, and relaxed it. r²SCAN in VASP at 420 eV (PAW, Γ point, dipole correction) then relaxed it for up to 12 steps, towards 0.12 eV/Å. Atoms tagged 0 stayed where the potentials put them, and those tagged 2 moved as one body. A threshold shift is the vacuum step of a blank, which is the same stack with a layer of HfO₂, less this stack's. The learned potential is poor for open 4f shells, so it melted Lu in place of Yb, and only the DFT relaxation tells the two apart. There Yb is trivalent, with its 4f electrons held in the core, so their levels are left out of the gap. Our DFT code has no PAW file of Eu, Gd or Yb with 4f in the core, so VASP calculated these cells. The undoped ones are our DFT code's.", "check_against_measurements": "This method missed its check: for six elements, differences between mean shifts were 0.32 V off, where 0.25 was allowed and predicting no change gives 0.44. That supports a large change's direction, and not its size. The other quantities are unchecked. Measured with Ti alone, in other stacks: about +0.25 V for 1 nm of its oxide (Maeng et al., Applied Physics Letters 96, 082905, 2010). No measured shift was compared for Yb.", "limits": "There is no silicon channel, gate metal or fixed charge, and the layer was put at the interface by hand. The potentials have no explicit long-range electrostatics. PET-MAD's energies favour large dipoles more than r²SCAN's do, so it probably exaggerates differences between layers. The slab's free faces can set its gap. The melt's height is fixed by an assumed volume for each oxide, which the added thickness mostly repeats.", "note": "This is one small glass. Its step scatters from glass to glass by 0.6 to 1.2 V, depending on the layer, so only the mean of many is a prediction. A state's shares are of its weight inside VASP's PAW spheres, and another division would give other shares.", "zero_of_the_shifts": "The blank only adds HfO₂ to HfO₂, which should shift nothing, yet its vacuum step lies 0.26 ± 0.05 V from that of the stack with no layer, for an unknown cause. So the zero of these shifts is unsure by about that much, and those from the blank were mostly more negative than the measured ones. This layer's mean shift is negative from the blank and positive from the stack with no layer, so the calculation doesn't show which way it moves a threshold.", "threshold_shift_of_all_cells_V": {"mean": -0.087, "standard_error": 0.07, "cells": 126, "mean_from_the_stack_with_no_layer": 0.182}, "r2SCAN": {"vacuum_step_hafnia_less_silica_eV": -1.362, "slab_gap_eV": 3.383, "highest_filled_state_shares": {"Si": 0.0, "O": 0.9, "Hf": 0.05, "Ti": 0.04, "Yb": 0.0}, "lowest_empty_state_shares": {"Si": 0.01, "O": 0.09, "Hf": 0.04, "Ti": 0.86, "Yb": 0.0}, "threshold_shift_V": -0.178, "largest_force_left_eV_per_angstrom": 0.07, "dopants": {"Ti": {"effective_coordination_number": 4.18, "oxygen_bond_angstrom": 1.868, "share_of_its_oxygens_on_Si": 0.42, "share_of_its_oxygens_on_Hf": 0.54}, "Yb": {"effective_coordination_number": 5.49, "oxygen_bond_angstrom": 2.27, "share_of_its_oxygens_on_Si": 0.45, "share_of_its_oxygens_on_Hf": 0.36}}, "Si_O_Si_bridges": 40, "oxygens_on_one_Si": 16, "O_O_bonds": 0}, "structure_from_the_learned_potentials": {"cell_angstrom": [10.5, 10.5, 30.0], "elements": "Si O Si O O O O Si Si Si O Si Si O O O O O Si O O O Si Si O O Si O O Si Si O Si O O O O O Si O O Si O O O O O Si Si O O O O Si Si O O O O O O Si Si O O O O Si O Si O O O Hf Hf O Hf Hf O Hf Hf O O O O O O O O O Hf Hf Hf O O O O O O O Hf Hf Hf Hf O O O O Hf O O O Hf O O Hf O O O O O Hf O O O O O Hf O O O O Hf O Hf Hf Hf Hf O O O O O Hf O O Ti O O O Yb O O O O Ti O O Ti O O Yb O O Ti Ti Ti", "tags": "11111001000011011001110101010110000100111000010100101100000111001011101122211121121121111122211112121112121211111212221211212212111211111211122111111111111111111111111", "positions_angstrom": [[7.44, 5.753, 10.249], [0.464, 0.837, 12.992], [1.464, 4.099, 10.876], [3.121, 1.458, 12.696], [7.072, 0.313, 9.995], [4.228, 0.771, 6.411], [3.615, 0.023, 8.765], [10.361, 6.658, 10.512], [8.544, 1.323, 6.527], [1.654, 8.799, 7.031], [7.317, 7.693, 6.508], [6.32, 3.353, 6.563], [6.823, 7.081, 12.959], [7.456, 4.117, 10.048], [10.498, 6.438, 8.952], [6.553, 6.329, 11.521], [8.873, 6.213, 10.826], [3.289, 8.769, 6.862], [4.272, 9.977, 7.38], [6.303, 8.632, 12.965], [0.666, 3.269, 14.431], [9.18, 8.324, 15.588], [1.027, 1.058, 6.242], [6.064, 3.433, 9.51], [3.034, 5.487, 8.428], [5.53, 2.335, 10.556], [7.544, 6.204, 7.15], [0.369, 8.03, 11.173], [8.376, 9.32, 8.391], [3.072, 0.204, 11.69], [7.561, 2.002, 13.483], [3.107, 3.1, 7.537], [0.102, 6.146, 7.372], [7.594, 2.522, 5.978], [7.888, 10.376, 6.111], [9.012, 2.499, 13.062], [9.104, 5.886, 6.843], [1.35, 9.315, 8.573], [3.544, 1.584, 14.251], [9.688, 0.069, 10.435], [0.896, 5.616, 11.273], [2.081, 4.222, 8.072], [1.308, 1.248, 7.848], [0.946, 4.78, 7.065], [2.177, 1.953, 5.464], [0.72, 3.091, 11.82], [8.712, 1.345, 8.171], [5.972, 0.858, 11.02], [7.343, 9.203, 7.111], [6.665, 4.953, 6.57], [7.682, 0.804, 14.651], [1.139, 9.95, 5.984], [4.633, 10.468, 11.249], [3.732, 5.459, 9.958], [8.544, 0.18, 9.295], [5.803, 9.532, 7.503], [6.145, 2.661, 8.041], [0.892, 7.412, 6.722], [7.179, 6.339, 8.729], [6.146, 3.449, 16.161], [1.184, 3.709, 9.338], [0.131, 2.417, 13.16], [2.012, 0.276, 8.959], [4.918, 3.121, 5.726], [3.063, 4.28, 10.94], [10.025, 1.533, 5.882], [1.968, 0.671, 10.519], [9.511, 8.092, 13.988], [5.155, 4.772, 9.574], [3.613, 2.255, 6.237], [3.58, 6.797, 10.797], [6.768, 0.936, 12.459], [2.057, 9.592, 22.687], [9.063, 7.92, 23.818], [0.324, 5.484, 22.209], [0.298, 6.328, 20.318], [9.076, 2.602, 21.632], [3.593, 5.506, 17.974], [9.072, 4.494, 22.715], [5.622, 2.261, 17.645], [5.409, 7.862, 20.018], [7.313, 6.675, 23.945], [5.576, 1.66, 19.645], [7.318, 3.552, 21.218], [5.561, 1.528, 23.392], [9.276, 1.954, 19.589], [7.404, 0.969, 21.36], [5.469, 9.678, 19.077], [2.086, 1.554, 19.942], [4.538, 5.61, 16.168], [3.804, 0.193, 23.224], [7.305, 0.192, 23.236], [5.56, 7.929, 23.811], [0.338, 8.984, 20.199], [3.822, 3.557, 21.206], [6.944, 0.692, 17.459], [9.465, 7.4, 18.13], [3.815, 9.115, 24.528], [6.598, 9.116, 15.654], [9.063, 1.524, 23.408], [5.37, 7.457, 16.054], [8.709, 10.411, 16.462], [3.732, 0.325, 19.465], [3.823, 5.487, 22.208], [3.684, 6.18, 20.154], [2.062, 1.528, 23.39], [3.575, 8.836, 20.316], [2.052, 7.021, 22.011], [6.958, 5.103, 18.307], [3.96, 0.984, 21.429], [3.782, 3.165, 14.5], [5.294, 7.012, 18.164], [2.073, 2.621, 21.66], [5.574, 4.501, 22.704], [0.659, 1.87, 17.827], [0.302, 0.19, 23.235], [5.554, 7.02, 22.005], [3.813, 6.673, 23.948], [5.107, 4.221, 18.512], [0.309, 9.11, 24.536], [2.399, 1.065, 15.233], [7.212, 0.153, 19.443], [7.302, 9.113, 24.536], [0.333, 3.578, 21.21], [2.072, 4.498, 22.706], [0.314, 6.669, 23.954], [3.798, 1.317, 17.622], [7.328, 5.485, 22.207], [7.41, 8.723, 20.232], [9.031, 10.116, 18.479], [9.078, 1.884, 16.477], [5.562, 9.593, 22.676], [5.342, 4.355, 14.689], [6.619, 3.285, 13.571], [0.353, 0.506, 19.475], [9.229, 7.766, 20.071], [5.559, 2.572, 21.597], [2.059, 7.924, 23.816], [0.442, 10.086, 16.35], [3.612, 8.22, 15.727], [0.161, 1.004, 21.44], [9.066, 7.017, 22.01], [9.057, 9.588, 22.69], [1.966, 7.624, 19.976], [2.42, 5.732, 14.071], [2.033, 10.058, 18.402], [1.567, 4.706, 15.229], [9.156, 4.771, 17.68], [7.448, 3.156, 18.384], [2.32, 9.396, 12.261], [2.203, 7.2, 12.408], [8.398, 6.991, 13.465], [4.841, 0.595, 14.454], [9.248, 9.377, 13.006], [5.902, 6.37, 14.136], [9.195, 6.434, 16.704], [2.328, 4.415, 16.887], [0.337, 6.05, 15.869], [1.801, 0.797, 16.927], [7.311, 6.28, 16.647], [0.62, 7.86, 13.938], [1.504, 8.076, 16.059], [7.295, 6.071, 20.067], [2.207, 7.083, 18.049], [0.114, 9.908, 11.909], [6.287, 10.063, 14.149], [9.274, 2.895, 17.905]]}, "structure_after_r2SCAN": {"cell_angstrom": [10.5, 10.5, 30.0], "elements": "Si O Si O O O O Si Si Si O Si Si O O O O O Si O O O Si Si O O Si O O Si Si O Si O O O O O Si O O Si O O O O O Si Si O O O O Si Si O O O O O O Si Si O O O O Si O Si O O O Hf Hf O Hf Hf O Hf Hf O O O O O O O O O Hf Hf Hf O O O O O O O Hf Hf Hf Hf O O O O Hf O O O Hf O O Hf O O O O O Hf O O O O O Hf O O O O Hf O Hf Hf Hf Hf O O O O O Hf O O Ti O O O Yb O O O O Ti O O Ti O O Yb O O Ti Ti Ti", "tags": "11111001000011011001110101010110000100111000010100101100000111001011101122211121121121111122211112121112121211111212221211212212111211111211122111111111111111111111111", "positions_angstrom": [[7.429, 5.706, 10.227], [0.45, 0.745, 12.984], [1.457, 4.038, 10.873], [3.126, 1.418, 12.671], [7.074, 0.31, 9.995], [4.228, 0.771, 6.411], [3.615, 0.023, 8.765], [10.349, 6.591, 10.514], [8.544, 1.323, 6.527], [1.654, 8.799, 7.031], [7.317, 7.693, 6.508], [6.32, 3.353, 6.563], [6.752, 6.992, 12.92], [7.452, 4.072, 10.019], [10.498, 6.438, 8.952], [6.515, 6.239, 11.488], [8.859, 6.153, 10.816], [3.289, 8.769, 6.862], [4.272, 9.977, 7.38], [6.255, 8.545, 12.858], [0.518, 3.181, 14.391], [9.033, 8.266, 15.504], [1.027, 1.058, 6.242], [6.043, 3.409, 9.51], [3.034, 5.487, 8.428], [5.486, 2.303, 10.538], [7.544, 6.204, 7.15], [0.362, 7.959, 11.176], [8.376, 9.32, 8.391], [3.044, 0.164, 11.665], [7.524, 1.874, 13.454], [3.107, 3.1, 7.537], [0.102, 6.146, 7.372], [7.594, 2.522, 5.978], [7.888, 10.376, 6.111], [8.954, 2.343, 12.942], [9.104, 5.886, 6.843], [1.35, 9.315, 8.573], [3.497, 1.493, 14.238], [9.704, 0.048, 10.412], [0.879, 5.548, 11.276], [2.081, 4.222, 8.072], [1.308, 1.248, 7.848], [0.946, 4.78, 7.065], [2.177, 1.953, 5.464], [0.719, 3.01, 11.8], [8.712, 1.345, 8.171], [5.921, 0.816, 10.983], [7.343, 9.203, 7.111], [6.665, 4.953, 6.57], [7.639, 0.629, 14.575], [1.139, 9.95, 5.984], [4.595, 10.406, 11.2], [3.721, 5.437, 9.964], [8.544, 0.18, 9.295], [5.803, 9.532, 7.503], [6.145, 2.661, 8.041], [0.892, 7.412, 6.722], [7.179, 6.339, 8.729], [6.152, 3.492, 16.258], [1.177, 3.69, 9.324], [0.07, 2.315, 13.101], [2.012, 0.276, 8.959], [4.918, 3.121, 5.726], [3.056, 4.228, 10.918], [10.025, 1.533, 5.882], [1.96, 0.676, 10.51], [9.431, 8.027, 13.922], [5.148, 4.756, 9.579], [3.613, 2.255, 6.237], [3.546, 6.756, 10.828], [6.654, 0.881, 12.446], [1.842, 9.242, 22.51], [8.848, 7.571, 23.64], [0.109, 5.134, 22.032], [0.088, 6.009, 20.158], [8.856, 2.259, 21.484], [3.425, 5.287, 17.874], [8.857, 4.145, 22.538], [5.48, 2.082, 17.562], [5.258, 7.63, 19.896], [7.098, 6.326, 23.768], [5.387, 1.401, 19.49], [7.104, 3.206, 21.117], [5.346, 1.178, 23.215], [9.023, 1.582, 19.472], [7.171, 0.638, 21.212], [5.311, 9.43, 18.944], [1.893, 1.164, 19.819], [4.387, 5.474, 16.086], [3.589, -0.157, 23.047], [7.09, -0.158, 23.059], [5.345, 7.579, 23.634], [0.164, 8.674, 20.006], [3.599, 3.207, 21.063], [6.786, 0.527, 17.337], [9.359, 7.2, 17.99], [3.6, 8.765, 24.35], [6.419, 8.944, 15.564], [8.848, 1.175, 23.23], [5.199, 7.332, 16.007], [8.62, 10.252, 16.342], [3.563, 0.034, 19.286], [3.608, 5.137, 22.03], [3.428, 5.849, 20.008], [1.847, 1.179, 23.212], [3.376, 8.545, 20.111], [1.837, 6.672, 21.834], [6.748, 4.859, 18.07], [3.785, 0.633, 21.262], [3.85, 3.033, 14.556], [5.106, 6.794, 18.078], [1.853, 2.278, 21.503], [5.359, 4.151, 22.527], [0.473, 1.765, 17.812], [0.087, -0.159, 23.058], [5.339, 6.671, 21.828], [3.598, 6.324, 23.771], [4.893, 3.988, 18.413], [0.094, 8.761, 24.359], [2.264, 1.02, 15.14], [7.063, -0.093, 19.274], [7.088, 8.764, 24.359], [0.117, 3.233, 21.035], [1.858, 4.149, 22.529], [0.099, 6.32, 23.777], [3.633, 1.158, 17.518], [7.113, 5.135, 22.03], [7.244, 8.45, 20.057], [8.856, 9.839, 18.321], [8.905, 1.763, 16.406], [5.347, 9.244, 22.498], [5.343, 4.28, 14.698], [6.636, 3.179, 13.661], [0.138, 0.204, 19.308], [9.035, 7.446, 19.927], [5.345, 2.24, 21.452], [1.844, 7.574, 23.639], [0.222, 10.097, 16.224], [3.443, 8.097, 15.691], [-0.047, 0.66, 21.276], [8.851, 6.668, 21.832], [8.842, 9.238, 22.513], [1.77, 7.306, 19.859], [2.322, 5.604, 13.985], [1.859, 9.825, 18.11], [1.394, 4.646, 15.156], [8.903, 4.59, 17.47], [7.284, 2.961, 18.404], [2.282, 9.356, 12.221], [2.152, 7.156, 12.425], [8.324, 6.893, 13.439], [4.755, 0.478, 14.486], [9.173, 9.284, 12.904], [5.788, 6.29, 14.071], [9.007, 6.272, 16.556], [2.157, 4.236, 16.782], [0.188, 5.987, 15.761], [1.659, 0.776, 16.836], [7.121, 6.202, 16.517], [0.547, 7.829, 13.924], [1.365, 8.05, 16.13], [7.124, 5.764, 19.894], [2.036, 6.863, 17.928], [0.1, 9.83, 11.878], [6.188, 9.938, 14.083], [9.096, 2.718, 17.842]]}, "run_times": ["melt and quench of 2 cells with the learned potential PET-MAD, 64 runs (167 atoms): 2,597 to 5,814 s each on 4 vCPUs (AMD EPYC, Intel Xeon).", "r²SCAN relaxation in VASP, 128 runs (167 atoms): 1,083 to 16,173 s each on 16 vCPUs (AMD EPYC, Intel Xeon).", "HSE06 single point in VASP, 4 runs (167 atoms): 1,856 to 2,210 s each on 16 vCPUs (AMD EPYC, Intel Xeon)."]}